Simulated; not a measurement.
{"property": "XPS core-level shifts at a defect", "host": "rock-salt MgO", "formula": "MgO", "space_group": "Fm-3m", "defect": "Rh on a site of Mg", "symbol": "Rh_Mg(+1)", "charge": 1, "series": ["Core-level shifts of the host's atoms around a guest on a site of Mg in rock-salt MgO"], "method": "Every value is calculated by DFT, and not measured, in the plane-wave PAW program VASP 6.6.1. The cell has 160 sites, on a lattice from r²SCAN in our DFT code, with one mean-value k-point, a cutoff of 410 eV and the PAW files Mg_GW, O and Rh_pv. The start is the lowest state of this charge in an earlier search of many sites, shapes and spins, in r²SCAN and HSE06. Its relaxation is in the meta-GGA r²SCAN, as a closed shell. That state's bonds, charges and core levels are used to choose at most three atoms, within 5.5 Å of the defect. On that structure, r²SCAN, the screened hybrid HSE06 and the GGA PBEsol give each one's binding energy as the difference of two total energies (ΔSCF), without and with a whole core hole. Its electron leaves the cell, the valence electrons relax, and the atoms and the other core electrons are held. The hole has no spin, and there is no spin–orbit coupling. Such an energy holds a constant of the PAW file, so only its shift is given, from a reference in the same supercell. Our own code aligns each cell with the perfect one by its far atoms' core levels, and takes out the potential of a charged defect's images, as Kumagai and Oba's point charges (Phys. Rev. B 89, 195205) in the crystal's calculated static permittivity. Bader charges are from critic2, with the smooth valence density summed in the whole density's basins, so they can differ from all-electron ones. The warm-ups start from neutral atoms' density, which in a charged cell draws a harmless warning from VASP's mixer (BRMIX).", "definitions": "A positive shift is to a higher binding energy. It's that between two peaks of one sample, with one Fermi level, in the limit of few defects. A defect that moves the Fermi level also moves all the peaks together, which isn't counted. A charged defect's own potential is counted, with no screening by free carriers or by a nearby defect of the other sign. The initial-state part is from the Kohn–Sham core level in the ground state, and the screening part is the rest, which is negative where the electrons screen the hole better than at the reference. The final state is the one that an SCF with a closed shell reached, and there are no satellites, widths or intensities. Few atoms lie beside a dilute defect, so a shift doesn't show that its peak could be seen. A small v is a vacancy.", "lab_check": "This method missed its lab check, whose mark was a mean miss of 25%. On 36 shifts of a host's atom with one or two known bonds changed, r²SCAN's mean miss was 0.63 eV, or 56% of the measured shifts' mean size (59% in HSE06 and 52% in PBEsol). Of the 34 that were measured at 0.3 eV or more, it gave 33 the right sign and 1 almost no shift, but it gave the smaller shift of Si–H in silicon the wrong sign. All are lines of O, C, Si, Ge or As, so no metal's line was checked, and none was measured at a lone defect in a bulk crystal. They are of the same bond at a surface, at an interface or in a film, where its strain, screening and charge differ. Our shift was too large in 13 of the 14 where our defect was charged (mostly O–H), and too small in 15 of the 22 where it was neutral. On 6 shifts between two forms of a guest, mostly in heavily doped or implanted samples, r²SCAN's mean miss was 2.55 eV (89%), with every sign right. Most of that miss is from two shifts in SiO₂ between forms of opposite charge, which it made about 2.5 times too large.", "known_error": "In our tests in r²SCAN, a cell about twice as large moved 35 shifts at 16 charged defects by a mean 0.02 eV (1.5% of their mean size) and at most 0.08, and 12 shifts at 6 neutral ones by a mean 0.04 eV (6%) and at most 0.15, at a deep defect in silicon. A cutoff of 600 eV with harder PAW files for the light elements moved 20 shifts by a mean 0.01 eV (0.7%). Like atoms' core levels in the perfect cells differ by up to 0.04 eV, and mostly by under 0.01, so a shift of under 0.1 eV means little. Searching 47 defects again, with three times the random moves, found a state that was over 0.1 eV lower at 5 of their 154 stable charges (3%), all in oxides.", "notes": ["Rh's own line isn't given, as this defect is the reference for Rh's other forms in this crystal.", "In our test on one pair of gas molecules, the frozen core of this PAW file for Mg made the Mg 2p shift 13% larger than all-electron ΔSCF's in PySCF."], "lines": [{"line": "O 1s", "atom": "O6", "which": "the O whose bonds the defect changes most, or one of several such, which is on or near a site of its own, 2.1 Å from the nearest part of the defect", "neighbours_in_r²SCAN": "1 Rh at 2.08 Å and 5 Mg at 2.12 to 2.15 Å", "Bader_charge_in_r²SCAN_e": -1.47, "against": "the line of O in the perfect crystal", "note": "With the hole the far atoms feel only part of the charge that they do of a hole in the perfect crystal (74% in PBEsol). So some charge may have fallen towards that hole, or another final state may lie close by, and this shift is less sure.", "shift_eV": {"r²SCAN": 0.8, "HSE06": 0.86, "PBEsol": 0.81}, "agreement_between_methods": "The three methods agree on the sign. They span 0.06 eV, or 7% of their mean size.", "parts_in_r²SCAN_eV": {"initial_state": 1.27, "screening": -0.47}, "alignment_and_images_included_in_r²SCAN_eV": 0.42, "reference_sites_in_r²SCAN": [{"neighbours": "6 Mg at 2.10 Å", "Bader_charge_e": -1.67}]}, {"line": "Mg 2p", "atom": "Mg17", "which": "of the Mg at and around the defect, the one with the largest initial-state shift, which is on or near a site of its own, 4.2 Å from the nearest part of the defect", "neighbours_in_r²SCAN": "6 O at 2.07 to 2.15 Å", "Bader_charge_in_r²SCAN_e": 1.67, "against": "the line of Mg in the perfect crystal", "shift_eV": {"r²SCAN": 0.41, "HSE06": 0.41, "PBEsol": 0.42}, "agreement_between_methods": "The three methods agree on the sign. They span 0.01 eV, or 2% of their mean size.", "parts_in_r²SCAN_eV": {"initial_state": 0.44, "screening": -0.03}, "alignment_and_images_included_in_r²SCAN_eV": 0.4, "reference_sites_in_r²SCAN": [{"neighbours": "6 O at 2.10 Å", "Bader_charge_e": 1.67}]}], "structure_in_r²SCAN": {"shape": "One Rh lies on a 6-fold site of Mg, with 6 O at 2.08 to 2.09 Å.", "largest_force_eV_per_Å": 0.02, "triplet_above_the_closed_shell_at_this_structure_and_k_point_eV": 1.99, "nearest_and_most_shifted_atoms": {"columns": "atom, x, y and z (Å from the defect's middle), Bader charge (e), and initial-state shift (eV; Mg 2p and O 1s) from its own site in the perfect crystal, or for one of the defect's own atoms from its reference", "rows": ["Rh1 0.000 0.000 0.000 +1.20 –", "O2 2.084 0.000 0.000 -1.47 +1.27", "O3 0.000 0.000 -2.084 -1.47 +1.27", "O4 -2.084 0.000 0.000 -1.47 +1.27", "O5 0.000 0.000 2.084 -1.47 +1.27", "O6 0.000 2.085 0.000 -1.47 +1.27", "O7 0.000 -2.085 0.000 -1.47 +1.27", "Mg8 -2.118 0.000 2.118 +1.67 +0.43", "Mg9 -2.118 0.000 -2.118 +1.67 +0.43", "Mg10 2.118 0.000 2.118 +1.67 +0.43", "Mg11 2.118 0.000 -2.118 +1.67 +0.43", "Mg12 0.000 -2.119 2.119 +1.67 +0.43", "Mg13 2.119 -2.119 0.000 +1.67 +0.43", "Mg14 0.000 -2.119 -2.119 +1.67 +0.43", "Mg15 0.000 2.120 2.119 +1.67 +0.43", "Mg16 -2.119 -2.119 0.000 +1.67 +0.43", "Mg17 4.239 0.000 0.000 +1.67 +0.44", "Mg18 0.000 0.000 -4.239 +1.67 +0.44"]}, "primitive_cell_Å": ["2.1019 -2.1019 0.0000", "-2.1019 0.0000 -2.1019", "2.1019 2.1019 0.0000"], "supercell_matrix": [[1, 4, 5], [-1, -2, 3], [3, -2, -1]], "nearest_image_Å": 12.6}, "run_times": ["r²SCAN relaxation in VASP, with core levels and a triplet's single point (160 atoms): 647 s on 16 vCPUs (AMD EPYC).", "r²SCAN relaxation of the perfect cell in VASP, with core levels and Bader charges (160 atoms): 262 s on 16 vCPUs (AMD EPYC).", "r²SCAN single point in VASP, and its Bader charges in critic2, 2 runs (160 atoms): 260 to 300 s each on 16 vCPUs (AMD EPYC).", "r²SCAN single points without a core hole and with each, in VASP, from a semilocal warm-up, 3 runs (160 atoms): 244 to 550 s each on 16 vCPUs (AMD EPYC, Intel Xeon).", "HSE06 single point without a core hole, in VASP, from a semilocal warm-up, 2 runs (160 atoms): 462 to 709 s each on 16 vCPUs (AMD EPYC).", "HSE06 single point with a core hole, in VASP, from a semilocal warm-up, 4 runs (160 atoms): 546 to 730 s each on 16 vCPUs (AMD EPYC).", "PBEsol single points without a core hole and with each, in VASP, from a semilocal warm-up, 3 runs (160 atoms): 115 to 217 s each on 16 vCPUs (AMD EPYC).", "PBEsol single point without a core hole, in VASP, from a semilocal warm-up (160 atoms): 59 s on 16 vCPUs (AMD EPYC)."]}